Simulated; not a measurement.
{"formula": "Sr3Ce2NpN6", "space_group": "C2/m", "property": "magnetic ground state among collinear orders", "method": {"name": "r²SCAN", "program": "dft", "known_error": "On compounds of Ce, Yb and the actinides in our tests, it told rightly whether a magnet has a net moment or is an antiferromagnet in 29 of 41, and gave moments to 30 of 43 that have no magnetic order."}, "notes": ["The moments are spins alone, and a site's is that within a sphere whose radius is about 0.4 of its atom's shortest bond.", "A label such as N1 counts that element's sites, in the structure's order.", "The values with spin–orbit coupling rest on a further run, with no atom moved and the spins started along c. All the others leave it out. A small change in an actinide's spin doesn't show that the coupling matters little.", "The polarisation is averaged over about 0.1 eV.", "r²SCAN leaves the 4f electron of trivalent Ce at the Fermi level, which can make an insulator a metal. A partly filled 4f shell has several states in r²SCAN, and a calculation can end in one that is up to 0.1 eV per atom above the lowest.", "A partly filled 5f shell has several states in r²SCAN, and a calculation can end in one that is up to 0.1 eV per atom above the lowest, with another gap and another ranking of the magnetic orders. In our tests, r²SCAN's volumes for metals with moments on uranium, plutonium or americium ran from 6% too small to 15% too large.", "The moments on neptunium are the spins alone, without the orbital moment, which opposes the spin and is usually as large or larger. The real moments on neptunium, and their order, may be quite different, and in many such metals they vanish.", "r²SCAN can give a metal moments that are too large, or that the real one lacks, and can choose the wrong order.", "The moment on Ce is the spin alone, without the orbital moment, which opposes the spin and is usually larger."], "caution": "Some of these results are doubtful; see the notes after them.", "structure": {"cell": {"a": 6.234, "b": 10.967, "c": 6.303, "beta": 108.49}, "sites": [["Sr", "2a", 0, 0, 0], ["Sr", "4g", 0, 0.3328, 0], ["Ce", "4h", 0, 0.1709, 0.5], ["Np", "2d", 0, 0.5, 0.5], ["N", "4i", 0.2712, 0, 0.6973], ["N", "8j", 0.2343, 0.339, 0.7101]], "relaxed_in": "r²SCAN", "starting_structure": "a calculated one from the Alexandria database"}, "values": {"magnetic_order": "ferromagnetic", "kind_of_order_is_decided_in_this_method": false, "net_moment_μB_per_formula_unit": 3.0, "magnetisation_T": 0.17, "site_moments_μB": {"Ce": 0.46, "Np": 1.9, "N1": -0.12, "N2": -0.06}, "spin_polarisation_at_fermi_level_percent": 98, "with_spin_orbit": {"sizes_of_spin_moments_μB": {"Ce": 0.45, "Np": 1.74}, "net_spin_moment_μB_per_formula_unit": 2.86}, "without_it_on_the_same_k_points": {"sizes_of_spin_moments_μB": {"Ce": 0.46, "Np": 1.9}, "net_spin_moment_μB_per_formula_unit": 2.98}, "list_of_orders": [{"order": "parallel spins with another filling of the orbitals", "energy_meV_per_magnetic_atom": -57}, {"order": "spins opposed in none of the Np–Np pairs at 6.22 Å, 2/3 at 6.31 Å and half of the Ce–Np pairs at 3.61 Å", "energy_meV_per_magnetic_atom": -49}, {"order": "spins opposed in none of the Np–Np pairs at 6.22 Å, all at 6.31 Å and half of the Ce–Np pairs at 3.61 Å", "energy_meV_per_magnetic_atom": -49}, {"order": "spins opposed in all of the Np–Np pairs at 6.22 Å, 1/3 at 6.31 Å and none of the Ce–Np pairs at 3.61 Å", "energy_meV_per_magnetic_atom": -34}, {"order": "parallel spins", "energy_meV_per_magnetic_atom": 0}]}, "ground_state": {"method": "r²SCAN", "program": "dft", "energy_above_hull_meV_per_atom": 12}, "notes_on_the_results": {"notes": ["By their coarse meshes of k-points, the list's energies can be several meV off.", "The magnetic order is undecided, since the lowest states are too close to rank with confidence. One of them has a net moment of 1.0 μB per formula unit, and the values are for another.", "This is the lowest state found from 14 collinear starts. The list's distances and energies, per Np, are from rougher runs with fewer k-points, on the structure relaxed from parallel spins. With the two compared states relaxed and with the full k-points, the best other state lies 3.0 meV per Np higher. The list leaves out further states, from −44 up.", "The ground state's Fermi level lies about 0.2 eV above a gap of about 0.4 eV, with 1 electron between them for every 12 atoms. The minority spin has a gap of 1.23 eV, with the Fermi level within 0.05 eV of its upper edge. DFT can miss strong correlation in the 5f bands of neptunium, so the real states at the Fermi level may be quite different."]}}